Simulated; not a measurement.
{"series": "Knocking atoms off bare Si(100), with buckled dimers (p(2×2)), then modified (added F: 4 in the cell, or 3.4 per nm²), along the normal", "what_changes": "the kicked atoms", "about": "These values are gathered from the members' own records, and the series may have further members that aren't given here. A pair of members is compared in the methods that have both. The methods disagree on it if two put it in opposite orders, each by more than any stated margin, and it's otherwise too close to tell if one is within that margin. Signs are counted likewise. A percentage is null where the mean size is within the margin. Agreement between methods doesn't show that they're right.", "quantities": [{"quantity": "the least kick that takes it off, in eV", "methods_and_checks": ["Molecular dynamics in r²SCAN in VASP, on few k-points, with each threshold found to within 3%. Where surfaces are compared, each has one site, chosen for its few bonds to the host, and beside a foreign atom if any is. It needn't be the easiest site. A group's atoms all get the same velocity, and the threshold for a recoil of just one of them could be quite different. A sample was searched again in other functionals. Three thresholds in r²SCAN were checked against electron-beam damage. A threshold's largest part is the energy to free an atom, which was checked by 24 elements' cohesive energies, without zero-point or spin–orbit terms. In r²SCAN those are a mean of 0.36 eV (6%) off, and the differences between elements 0.51 eV (25%), of which 94% have the right sign. The three thresholds meet the marks that were set beforehand, but those differences miss theirs, of 20%, so a comparison between elemental solids is rough."], "members": [{"member": "F from atom 72, with 1 bond to Si", "r²SCAN": 6.74}, {"member": "SiF from atom 49, with 3 bonds to Si", "note": "After a weaker kick it comes back while moving fast sideways, and might then bounce off.", "r²SCAN": 8.33, "PBEsol": 8.15, "RPBE": 7.47}]}, {"quantity": "the frozen removal energy, in eV", "methods_and_checks": ["In VASP, on few k-points. The energy to take the kicked atoms far away with every atom frozen, theirs and the slab's, as single points on the r²SCAN structure. The slab and the free atoms are each neutral, and each the lowest that a few starting spins led to. The other methods start from r²SCAN's electronic states, and only rVV10 has long-range dispersion. Nothing relaxes, so it's more than a desorption energy. It can't be measured."], "members": [{"member": "F from atom 72, with 1 bond to Si", "r²SCAN": 5.75, "r²SCAN+rVV10": 5.78, "PBEsol": 6.11, "RPBE": 5.52, "HSE06": 5.65}, {"member": "SiF from atom 49, with 3 bonds to Si", "r²SCAN": 6.23, "r²SCAN+rVV10": 6.4, "PBEsol": 6.14, "RPBE": 5.45, "HSE06": 6.28}], "agreement": {"margin": 0.1, "all methods": {"on_each_member's_sign": {"agree": 2, "disagree": 0}, "on_each_pair's_order": {"agree": 0, "disagree": 0, "too_close_to_tell": 1}}, "r²SCAN+rVV10 against r²SCAN": {"on_each_member's_sign": {"agree": 2, "disagree": 0}, "on_each_pair's_order": {"agree": 1, "disagree": 0}, "mean_difference": 0.1, "mean_absolute_difference_as_percent_of_the_mean_size": 1.7, "mean_absolute_difference_in_changes_between_members_as_percent_of_their_mean_size": 29.2}, "PBEsol against r²SCAN": {"on_each_member's_sign": {"agree": 2, "disagree": 0}, "on_each_pair's_order": {"agree": 0, "disagree": 0, "too_close_to_tell": 1}, "mean_difference": 0.135, "mean_absolute_difference_as_percent_of_the_mean_size": 3.8, "mean_absolute_difference_in_changes_between_members_as_percent_of_their_mean_size": 93.8}, "RPBE against r²SCAN": {"on_each_member's_sign": {"agree": 2, "disagree": 0}, "on_each_pair's_order": {"agree": 0, "disagree": 0, "too_close_to_tell": 1}, "mean_difference": -0.505, "mean_absolute_difference_as_percent_of_the_mean_size": 8.4, "mean_absolute_difference_in_changes_between_members_as_percent_of_their_mean_size": 114.6}, "HSE06 against r²SCAN": {"on_each_member's_sign": {"agree": 2, "disagree": 0}, "on_each_pair's_order": {"agree": 1, "disagree": 0}, "mean_difference": -0.025, "mean_absolute_difference_as_percent_of_the_mean_size": 1.3, "mean_absolute_difference_in_changes_between_members_as_percent_of_their_mean_size": 31.2}}}]}